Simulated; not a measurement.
{"formula": "V4MnRu3", "space_group": "P4/mmm", "property": "Mössbauer parameters", "of": {"nucleus": "99Ru"}, "method": {"name": "r²SCAN", "program": "dft", "known_error": "In our tests its isomer shifts missed 11 measured ones by 0.06 mm/s on average, of a range of 1.9."}, "notes": ["The parameters are for atoms at rest. Velocities are for the γ ray of 89.4 keV. The coupling is eQVzz, for the excited level's tabulated quadrupole moment Q of +231 mb (Stone, IAEA, INDC(NDS)-0833, 2021). A site's number counts its element's sites in the structure's order.", "The hyperfine field rests on the calculated magnetic order, leaves out its orbital and dipolar parts, which can be as large, and isn't given as a value. In our tests on two oxides, with parallel spins, it was 0.9 and 2.9 times the measured one.", "The isomer shift is against Ru metal, from the density at the nucleus by a straight line that is fitted to the measured shifts of 11 sites. Four of those are complex ions, which we calculated in salts of our own choice. We haven't compared this nucleus's calculated couplings with measured ones.", "The gradients are those of the magnetic state, whose order, uneven filling of the orbitals or slight distortion can give a site a gradient or an asymmetry that the structure's symmetry forbids.", "The remaining notes are on the crystal's structure and ground state.", "r²SCAN can give a metal moments that are too large, or that the real one lacks, and can choose the wrong order."], "values": {"sites": {"Ru1": {"isomer_shift_mm_per_s": 0.08, "quadrupole_coupling_mm_per_s": -0.03, "Vzz_1e21_V_per_m2": -0.34, "asymmetry": 0, "Vzz_axis": "along c", "contact_hyperfine_field_T": null}, "Ru2": {"isomer_shift_mm_per_s": 0.07, "quadrupole_coupling_mm_per_s": 0.06, "Vzz_1e21_V_per_m2": 0.78, "asymmetry": 0, "Vzz_axis": "along c", "contact_hyperfine_field_T": null}}, "mean_isomer_shift_mm_per_s": 0.08}, "structure": {"cell": {"a": 2.988, "c": 11.95}, "sites": [["V", "2g", 0, 0, 0.1208], ["V", "2g", 0, 0, 0.3742], ["Mn", "1c", 0.5, 0.5, 0], ["Ru", "1d", 0.5, 0.5, 0.5], ["Ru", "2h", 0.5, 0.5, 0.2496]], "relaxed_in": "r²SCAN", "starting_structure": "a calculated one from the Alexandria database"}, "ground_state": {"method": "r²SCAN", "program": "dft", "energy_above_hull_meV_per_atom": 53, "magnetic_order": "ferrimagnetic"}, "notes_on_the_results": {"notes": ["At Ru1 the calculation gives a contact hyperfine field of −2.7 T, counted as positive along the crystal's net spin moment.", "At Ru2 the calculation gives a contact hyperfine field of −2.5 T, counted as positive along the crystal's net spin moment.", "By Löwdin's projections, Ru1's d orbitals hold 7.35 electrons, and dxy + dx²−y² − (dxz + dyz)/2 − dz² is 0.00, with z along the axis of Vzz; Ru2's d orbitals hold 7.37 electrons, and dxy + dx²−y² − (dxz + dyz)/2 − dz² is 0.00, with z along the axis of Vzz. These counts move charge from anions to cations, so they compare only between sites with like neighbours, and to about 0.03 electron. A positive imbalance makes Vzz more positive, but uneven p orbitals, which aren't counted, often outweigh it."]}, "run_times": {"this_property": ["r²SCAN single point with electric field gradients, 2 runs (8 atoms, spin-polarised): 44 s (1,734 k-points) and 85 s (3,610 k-points) on 16 vCPUs (AMD EPYC).", "r²SCAN single point (8 atoms, 864 k-points, spin-polarised): 89 s on 4 vCPUs (AMD EPYC).", "Together these used 40 vCPU-minutes."]}}